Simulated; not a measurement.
{"formula": "Hf2AsSe2", "space_group": "R-3m", "property": "surface energy and work function", "of": {"face": "(0 0 0 1)", "termination": "Se, with Hf at 1.55 Å beneath it as cut"}, "method": {"name": "r²SCAN+rVV10 on a slab", "program": "dft", "known_error": "In our r²SCAN tests, work functions were 0.2 eV too low on average and up to 0.7 (37 faces of 16 crystals), and five elements' mean surface energies within 21% of measurement; compounds' are untested."}, "notes": ["The surface stress is rough: in our test on one face of a metal, it went from 0.8 to 1.9 N/m with the mesh and the thickness.", "Layers, chains or molecules can stay where the learned potential left them, with forces under the limit, so the outer atoms' moves are unsure.", "The cut breaks no bond between nearest neighbours.", "The slab is bare and stoichiometric. A learned potential (PET-OMat) chose its cut and starting positions, from which r²SCAN+rVV10 relaxed it. A reconstruction may have been missed, and no other thickness was tried.", "The values leave out spin–orbit coupling."], "values": {"surface_energy_J_per_m2": 0.18, "cleavage_energy_meV_per_A2": 21.9, "work_function_eV": 5.02, "tensile_surface_stress_averaged_over_directions_N_per_m": 0.0, "outer_atoms_move_out_from_slab_middle_A": {"Se": 0.01}}, "structure": {"cell": {"a": 3.758, "c": 27.956}, "sites": [["Hf", "6c", 0, 0, 0.3901], ["As", "3a", 0, 0, 0], ["Se", "6c", 0, 0, 0.2211]], "relaxed_in": "r²SCAN+rVV10", "starting_structure": "a calculated one from the Alexandria database", "slab": {"atoms": 10, "thickness_A": 18.6, "surface_cell": {"a": 3.76, "b": 3.76, "gamma": 120.0}}}, "ground_state": {"method": "r²SCAN+rVV10", "program": "dft", "energy_above_hull_meV_per_atom": 25, "magnetic_order": "none"}, "run_times": {"this_property": ["The learned potential PET-OMat, first guess at the structure, which DFT may not use (5 atoms): 9 s on 4 vCPUs (AMD EPYC).", "The learned potential PET-OMat, screening and relaxations of candidate slabs (at most 112 atoms, 14 faces): 87 s on 16 vCPUs (Intel Xeon).", "r²SCAN+rVV10 relaxation in a fixed cell (10 atoms, 100 k-points, cell with vacuum, 4 steps): 6 s on 16 vCPUs (AMD EPYC).", "r²SCAN+rVV10 single point, 2 runs: 38 s (10 atoms, 225 k-points, cell with vacuum) and 76 s (5 atoms, 1,575 k-points) on 4 vCPUs (Intel Xeon).", "Together these used 33 vCPU-minutes."]}}